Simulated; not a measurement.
{"formula": "LaB3O6", "space_group": "C2/c", "property": "point defect", "of": {"defect": "Cl on O's site", "site": ["O", "8f", 0.2012, 0.4162, 0.4957]}, "method": {"name": "DD-RSH-CAM supercell at one k-point, with the atoms held where r²SCAN left them after a search in PBEsol, and corrected for its size", "program": "VASP 6.6.1, with our DFT code for the band gap and the permittivities, and pydefect 0.10.1 for the correction", "known_error": "Seventeen donors' levels were 0.19 eV from measured ones on average, but the six deeper than 0.1 eV were 0.4 off and the worst 1.7."}, "notes": ["Only the nearest neighbours are listed, so longer bonds may be left out.", "In our tests on nine oxides of Zn, Cd or main-group metals, DD-RSH-CAM's gap was always wider than the measured one, by 0.7 eV on average. So this gap may be too wide, and levels may lie nearer one edge or both than is given.", "The remaining notes are on the crystal's structure and ground state.", "The gap in r²SCAN is typically 20 to 30% too narrow, by our tests."], "caution": "Some of these results are doubtful; see the notes after them.", "structure": {"cell": {"a": 9.943, "b": 8.177, "c": 6.515, "beta": 127.09}, "sites": [["La", "4e", 0, 0.1994, 0.25], ["B", "4e", 0, 0.7784, 0.25], ["B", "8f", 0.2264, 0.4304, 0.08], ["O", "8f", 0.1029, 0.3123, 0.9893], ["O", "8f", 0.1062, 0.1142, 0.7163], ["O", "8f", 0.2012, 0.4162, 0.4957]], "relaxed_in": "r²SCAN", "starting_structure": "a measured one from the Crystallography Open Database"}, "values": {"host_band_gap_eV": 9.63, "stable_charges": [1, -1], "transition_levels": [{"charges": "+1/-1", "above_valence_band_eV": 6.43, "below_conduction_band_eV": 3.2}]}, "ground_state": {"method": "r²SCAN", "program": "our DFT code", "energy_above_hull_meV_per_atom": 7, "magnetic_order": "none"}, "notes_on_the_results": {"notes": ["Charges from +1 to −1 were calculated, in a supercell of 80 atoms whose images lie 9.9 Å apart. There, at one mean-value k-point, away from Γ, VASP relaxed 13 defect structures with PBEsol, and then, with r²SCAN, the best at each charge that the defect held. A relaxation stops, often at its first step in the second functional, once it is predicted to gain under 4 meV more in the first or 8 meV in the second, and that gain is counted. One that runs out of steps may have up to 50 meV left. The size correction (after Kumagai and Oba) uses a static permittivity of 8.1 to 9.5 by axis. Of three sites it is on the one that is lowest at a charge of +1, by 1.31 and 1.58 eV in PBEsol. Its other charges were started only there, and on another site its levels may differ.", "VASP then ran DD-RSH-CAM on three of the defect's structures and on the perfect cell, with the atoms held. Those are the states that were stable in r²SCAN or might become so, and the hybrid hasn't tested any other charge. The valence-band top is the perfect cell's highest level, moved by r²SCAN's step from its k-point to the true top, and the gap of 9.6 eV is DD-RSH-CAM's by our DFT code. DD-RSH-CAM's share of exact exchange falls from 100% at short range to 32% at long range, which is the inverse of the crystal's electronic permittivity, and is half way between at 0.3 Å.", "As the Fermi level rises through the gap, the defect's charge goes from +1 to −1. (+1/−1) lies 6.43 eV above the valence-band top and 3.20 eV below the conduction-band bottom. It takes more than one electron at once (negative U), and there the charge 0 lies 0.84 eV higher.", "Counting from the valence-band top, the study from r²SCAN's energies, in HSE06's gap of 7.4 eV, has (+1/−1) at 4.90 eV. That puts (+1/−1) 2.49 eV below HSE06's conduction-band bottom.", "At a charge of +1, it has 1 B at 1.95 Å and 1 La at 2.70 Å, where O had 1 B at 1.33 Å and 1 La at 2.42 Å, and lies 0.3 Å off the site, and one B atom has moved 0.8 Å away from the defect's site. At a charge of −1, it has 2 La at 2.62 to 2.79 Å, 5 O at 2.68 to 3.09 Å and 2 B at 2.80 to 3.17 Å, where O had 2 B at 1.33 to 2.87 Å, 5 O at 2.34 to 2.97 Å and 2 La at 2.42 to 2.55 Å, and one B atom has moved 2.0 Å away from the defect's site.", "Much of the conduction-band bottom lies on La, whose 4f levels r²SCAN misplaces, so the defect's levels are less sure than usual.", "Another form of this crystal is 5 meV per atom lower, so this one may be unstable to a distortion that this supercell can't hold."]}, "run_times": {"this_property": ["Our DFT code, r²SCAN DFPT permittivity and Born charges with their ground state (20 atoms, 48 k-points, further k-points of its own for the field's response): 9 s on 16 vCPUs (AMD EPYC).", "Our DFT code, RPA@r²SCAN dielectric matrix at one q-point with its ground state (20 atoms, 3 k-points, 881 empty bands, 150 eV screening cutoff): 17 s on 16 vCPUs (AMD EPYC).", "Our DFT code, DD-RSH-CAM single point (20 atoms, 3×3×3 k-mesh): 39 s on 16 vCPUs (AMD EPYC).", "Our DFT code, DD-RSH-CAM's screened stand-in single point with band energies (20 atoms, 3×3×3 k-mesh, bands at 2 k-points): 55 s on 16 vCPUs (AMD EPYC).", "Our DFT code, r²SCAN single point (20 atoms, 48 k-points): 12 s on 4 vCPUs (AMD EPYC).", "Our DFT code, HSE06 single point with band energies (20 atoms, 3×3×3 k-mesh, bands at 2 k-points): 50 s on 16 vCPUs (AMD EPYC).", "Our DFT code, r²SCAN single point with band energies (20 atoms, 100 k-points, bands at 4 k-points): 13 s on 4 vCPUs (AMD EPYC).", "Our DFT code, r²SCAN DFPT Γ-point phonons, permittivity and Born charges with their ground state (20 atoms, 48 k-points, further k-points of its own for the field's response): 25 s on 16 vCPUs (AMD EPYC).", "pydefect, finite-size charge corrections, 14 runs: 2 to 4 s each on 4 vCPUs (AMD EPYC), summing to 36 s.", "Its runs, timed or not, include those on the perfect crystal, and the semilocal search for the defect's structures."]}}